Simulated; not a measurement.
{"material": "amorphous Si₇₀Ca₂₄B₆ oxynitride with 16% N", "nominal_atomic_percent": {"B": 2.31, "Ca": 9.22, "N": 9.85, "O": 51.72, "Si": 26.9}, "how_its_cells_were_made": "The learned potential PET-MAD-S 1.6 cooled 6 melts of about 99 atoms (starting temperature 4000 to 4300 K) at 110 to 120 K/ps, with its pressure corrected to DFT's, to 45% of their starting temperature, and then to 300 K in a few ps. VASP, in r²SCAN+rVV10 without spin, then relaxed each glass's atoms and volume at 0 K. Springs kept the hot anions from pairing. So fast a quench leaves more disorder than a real glass has, and the composition may really crystallise or unmix.", "cell": "Number 5 of 6. One cell's values scatter about the glass's.", "atoms_in_the_cell": {"B": 2, "Ca": 9, "N": 10, "O": 51, "Si": 27}, "structure": {"method": "A learned potential's quench, last relaxed in r²SCAN+rVV10 by our DFT code.", "cubic_cell_side_angstrom": 11.339, "positions_angstrom": {"B": [[7.34, 4.32, 7.06], [9.59, 4.19, 11.24]], "Ca": [[4.27, 7.17, 9.75], [0.25, 6.41, 10.46], [1.05, 2.44, 5.57], [5.07, 2.38, 5.27], [3.33, 10.38, 6.43], [6.77, 5.1, 4.28], [2.35, 3.66, 11.3], [10.23, 5.48, 6.81], [7.53, 6.5, 10.8]], "N": [[7.55, 2.83, 3.69], [0.91, 6.98, 7.24], [1.0, 4.29, 6.91], [3.75, 0.31, 8.35], [1.15, 0.77, 7.21], [7.93, 10.39, 5.94], [3.59, 4.95, 1.83], [9.19, 1.6, 5.69], [10.22, 10.3, 6.77], [5.21, 11.0, 4.97]], "O": [[6.63, 1.24, 6.65], [7.39, 1.93, 1.02], [4.61, 9.65, 9.93], [0.94, 2.63, 1.74], [1.13, 10.14, 5.38], [6.32, 4.12, 6.27], [10.42, 2.84, 3.6], [9.11, 2.99, 10.71], [2.51, 7.63, 2.29], [3.18, 2.11, 6.4], [1.24, 5.73, 0.9], [4.64, 4.38, 4.27], [7.82, 5.6, 7.44], [5.66, 6.56, 2.47], [5.72, 10.13, 7.47], [6.46, 7.3, 8.97], [0.99, 9.75, 2.71], [9.97, 1.49, 1.37], [8.66, 0.96, 8.31], [9.47, 5.39, 10.64], [6.4, 0.18, 9.52], [4.2, 8.5, 5.07], [6.31, 4.21, 1.81], [8.13, 3.33, 7.61], [5.09, 8.56, 0.83], [8.36, 7.95, 7.08], [5.35, 5.83, 11.24], [1.12, 0.83, 3.73], [2.01, 7.7, 9.69], [6.12, 9.0, 3.22], [2.79, 9.68, 0.64], [7.61, 7.82, 1.2], [4.19, 2.49, 0.11], [3.59, 9.91, 3.1], [1.35, 9.58, 7.91], [8.37, 9.82, 8.81], [2.94, 0.94, 1.81], [5.29, 1.86, 2.48], [10.24, 10.87, 4.12], [4.98, 11.25, 0.67], [3.49, 8.11, 7.54], [9.1, 4.4, 5.2], [3.24, 6.12, 5.93], [10.13, 4.11, 1.2], [2.65, 2.85, 3.67], [8.71, 0.29, 10.79], [5.8, 7.04, 6.43], [2.82, 5.22, 8.35], [0.74, 4.38, 9.78], [2.33, 2.61, 8.9], [1.97, 5.36, 3.58]], "Si": [[1.62, 4.02, 8.49], [7.04, 7.04, 7.53], [9.4, 11.21, 5.5], [0.51, 10.65, 3.96], [6.7, 2.68, 2.28], [3.3, 4.38, 3.45], [5.06, 10.85, 8.85], [0.54, 10.61, 6.96], [6.23, 8.02, 1.91], [2.65, 1.42, 7.79], [4.36, 9.85, 0.19], [1.98, 5.71, 6.93], [9.0, 2.94, 4.5], [7.99, 11.3, 9.39], [6.35, 10.99, 6.18], [8.78, 1.67, 0.27], [4.89, 9.65, 4.05], [4.41, 1.36, 1.17], [2.46, 9.23, 2.17], [10.65, 2.81, 2.0], [2.22, 6.05, 2.08], [5.2, 5.34, 1.41], [1.81, 8.05, 8.15], [1.94, 1.77, 2.7], [8.74, 9.55, 7.23], [4.21, 7.38, 6.23], [8.13, 1.81, 7.06]]}}, "density": {"method": "The volume that VASP's r²SCAN+rVV10 gave after the learned potential's quench.", "known_error": "It was 4% from the measured density (root mean square) in 45 oxide glasses and dense films.", "g_per_cm3": 2.39}, "thermal_conductivity": {"method": "Calculated by the harmonic theory of Allen and Feldman, in r²SCAN+rVV10 without spin, by our plane-wave PAW DFT code. That relaxed the cell's atoms again at its volume, to 0.003 eV/Å, and found its force constants by perturbation theory, at 500 eV and Γ. They were interpolated to 4×4×4 wavevectors, with the long-ranged forces of the Born charges. A mode's diffusivity sums its couplings to the others by the heat flux, and we gave that sum's delta function a Gaussian's standard deviation of 1.5 meV, which is four spacings of the lower half of the modes. The modes have Bose–Einstein statistics, and the structure is frozen at every temperature. Anharmonicity, the long free paths of sound waves, any electrons' heat and a film's interfaces are left out.", "known_error": "It usually reads low, and it failed its check on films. For about 55 bulk oxide glasses at room temperature, it gave a median 0.8 of the measured value, and 0.65 to 1.1 for eight in ten. About a quarter of those were measured as diffusivities, which we multiplied by our own heat capacities. For 19 oxide and nitride films the median was 0.8 too, but that range was 0.5 to 1.6, and it predicted the changes between one laboratory's films no better than assuming none. In–Zn and In–Ga–Zn oxides read 0.45 to 0.75, and no oxide of Hf or Zr could be checked. Other temperatures are nearly unchecked, and the cold values can be much lower still, as Si₃N₄'s was at 100 K.", "at_300_k_w_per_m_k": 0.747, "along_x_y_and_z_at_300_k_w_per_m_k": [0.749, 0.843, 0.651], "by_temperature_w_per_m_k": {"100 K": 0.368, "150 K": 0.514, "200 K": 0.617, "250 K": 0.692, "300 K": 0.747, "400 K": 0.823, "500 K": 0.87, "600 K": 0.9}}, "dielectric_response": {"method": "Perturbation theory in r²SCAN+rVV10 by our DFT code, on a shifted 2×2×2 mesh, with the ions' part from the harmonic modes at Γ. One soft mode can dominate that part in a cell.", "known_error": "These weren't themselves checked against measurements. In 356 oxide cells both constants were a median 2% above those of a method in VASP, whose static constant erred by about 25% against measured oxides. That one was 1.6 to 1.8 times too high for five of nine films with much La or Zr, and only 0.4 to 0.6 of the four highest measured constants, those of Nb₂O₅, SrTa₂O₆, LaLuO₃ and a bismuth borate.", "electronic_dielectric_constant": 2.48, "static_dielectric_constant": 5.66, "mean_born_charges_e": {"B": 2.12, "Ca": 2.27, "N": -2.04, "O": -1.7, "Si": 3.06}}, "run_times": ["r²SCAN+rVV10 relaxation, perturbation theory with a field and Allen–Feldman sums in our DFT code (99 atoms): 457 s on 16 vCPUs (AMD EPYC)."]}